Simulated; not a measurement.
{"series": "Ions by the loss of O from MoO(acac)ₙ, in the gas", "what_changes": "the number of acac ligands, n", "about": "These values are gathered from the members' own records, and the series may have further members that aren't given here. A pair of members is compared in the methods that have both. The methods disagree on it if two put it in opposite orders, each by more than any stated margin, and it's otherwise too close to tell if one is within that margin. Signs are counted likewise. A percentage is null where the mean size is within the margin. Agreement between methods doesn't show that they're right.", "quantities": [{"quantity": "the threshold at 0 K of dissociative attachment, with the electron on what is lost, in eV", "methods_and_checks": ["A threshold is the least energy that an electron has to bring for the parts at rest, with no barrier or resonance calculated, and a negative one means that the step gives out energy. Single points in PySCF, in a triple-zeta basis with diffuse functions (quadruple zeta for CCSD(T)), on ωB97X-D3(BJ) structures, with a shared spin–orbit shift and, unless the value is vertical, zero-point energy. A member may never have been made. Each ion has the lowest form that any start reached. Other isomers weren't searched for, and may lie lower. Thresholds of attachment aren't checked against measurements."], "members": [{"member": "e⁻ + MoO → Mo + O⁻", "ωB97M-V": 3.7, "PBE0-D3(BJ)": 3.68, "r²SCAN-D4": 3.85, "B2GP-PLYP-D3(BJ)": 4.08, "CCSD(T)": 3.94}, {"member": "e⁻ + MoO(acac) → Mo(acac) + O⁻", "note": "The methods disagree on the spin of Mo(acac): the quartet is lower in PBE0-D3(BJ) and r²SCAN-D4, by up to 0.12 eV. The relaxed Mo(acac) is taken as the sextet in every method. The quartet of MoO(acac) lies too close to its doublet to be sure of its spin.", "ωB97M-V": 5.66, "PBE0-D3(BJ)": 5.65, "r²SCAN-D4": 5.81, "B2GP-PLYP-D3(BJ)": 6.12}, {"member": "e⁻ + MoO(acac)2 → Mo(acac)2 + O⁻", "ωB97M-V": 4.62, "PBE0-D3(BJ)": 4.33, "r²SCAN-D4": 4.43, "B2GP-PLYP-D3(BJ)": 4.88}], "agreement": {"margin": 0.05, "all methods": {"on_each_member's_sign": {"agree": 3, "disagree": 0}, "on_each_pair's_order": {"agree": 3, "disagree": 0}}, "PBE0-D3(BJ) against ωB97M-V": {"on_each_member's_sign": {"agree": 3, "disagree": 0}, "on_each_pair's_order": {"agree": 3, "disagree": 0}, "mean_difference": -0.107, "mean_absolute_difference_as_percent_of_the_mean_size": 2.3, "mean_absolute_difference_in_changes_between_members_as_percent_of_their_mean_size": 14.3}, "r²SCAN-D4 against ωB97M-V": {"on_each_member's_sign": {"agree": 3, "disagree": 0}, "on_each_pair's_order": {"agree": 3, "disagree": 0}, "mean_difference": 0.0367, "mean_absolute_difference_as_percent_of_the_mean_size": 3.5, "mean_absolute_difference_in_changes_between_members_as_percent_of_their_mean_size": 17.3}, "B2GP-PLYP-D3(BJ) against ωB97M-V": {"on_each_member's_sign": {"agree": 3, "disagree": 0}, "on_each_pair's_order": {"agree": 3, "disagree": 0}, "mean_difference": 0.367, "mean_absolute_difference_as_percent_of_the_mean_size": 7.9, "mean_absolute_difference_in_changes_between_members_as_percent_of_their_mean_size": 10.2}}}, {"quantity": "the threshold at 0 K of dissociative ionisation, in eV", "methods_and_checks": ["A threshold is the least energy that an electron has to bring for the parts at rest, with no barrier or resonance calculated, and a negative one means that the step gives out energy. Single points in PySCF, in a triple-zeta basis with diffuse functions (quadruple zeta for CCSD(T)), on ωB97X-D3(BJ) structures, with a shared spin–orbit shift and, unless the value is vertical, zero-point energy. A member may never have been made. Each ion has the lowest form that any start reached. Other isomers weren't searched for, and may lie lower. The check that follows covers only the members that are marked as within it. On 16 measured thresholds of dissociative ionisation (of halomethanes, three hydrides and three carbonyls), ωB97M-V is off by a mean of 0.25 eV (2.1%), which passes the limit of 3% that was set beforehand, as do its trends."], "members": [{"member": "e⁻ + MoO → Mo⁺ + O + 2 e⁻", "note": "CCSD(T) is unsure, since its triples move it by 0.78 eV for this value.", "ωB97M-V": 12.08, "PBE0-D3(BJ)": 12.24, "r²SCAN-D4": 12.81, "B2GP-PLYP-D3(BJ)": 12.43, "CCSD(T)": 12.42}, {"member": "e⁻ + MoO(acac) → Mo(acac)⁺ + O + 2 e⁻", "note": "The quartet of MoO(acac) lies too close to its doublet to be sure of its spin.", "ωB97M-V": 12.44, "PBE0-D3(BJ)": 12.32, "r²SCAN-D4": 12.66, "B2GP-PLYP-D3(BJ)": 12.74}, {"member": "e⁻ + MoO(acac)2 → Mo(acac)2⁺ + O + 2 e⁻", "ωB97M-V": 12.02, "PBE0-D3(BJ)": 11.56, "r²SCAN-D4": 11.71, "B2GP-PLYP-D3(BJ)": 12.13}], "agreement": {"margin": 0.05, "all methods": {"on_each_member's_sign": {"agree": 3, "disagree": 0}, "on_each_pair's_order": {"agree": 2, "disagree": 1}}, "PBE0-D3(BJ) against ωB97M-V": {"on_each_member's_sign": {"agree": 3, "disagree": 0}, "on_each_pair's_order": {"agree": 3, "disagree": 0}, "mean_difference": -0.14, "mean_absolute_difference_as_percent_of_the_mean_size": 2.0, "mean_absolute_difference_in_changes_between_members_as_percent_of_their_mean_size": 147.6}, "r²SCAN-D4 against ωB97M-V": {"on_each_member's_sign": {"agree": 3, "disagree": 0}, "on_each_pair's_order": {"agree": 2, "disagree": 1}, "mean_difference": 0.213, "mean_absolute_difference_as_percent_of_the_mean_size": 3.4, "mean_absolute_difference_in_changes_between_members_as_percent_of_their_mean_size": 247.6}, "B2GP-PLYP-D3(BJ) against ωB97M-V": {"on_each_member's_sign": {"agree": 3, "disagree": 0}, "on_each_pair's_order": {"agree": 3, "disagree": 0}, "mean_difference": 0.253, "mean_absolute_difference_as_percent_of_the_mean_size": 2.1, "mean_absolute_difference_in_changes_between_members_as_percent_of_their_mean_size": 57.1}}}, {"quantity": "the threshold at 0 K of dissociative attachment, with the electron on what remains, in eV", "methods_and_checks": ["A threshold is the least energy that an electron has to bring for the parts at rest, with no barrier or resonance calculated, and a negative one means that the step gives out energy. Single points in PySCF, in a triple-zeta basis with diffuse functions (quadruple zeta for CCSD(T)), on ωB97X-D3(BJ) structures, with a shared spin–orbit shift and, unless the value is vertical, zero-point energy. A member may never have been made. Each ion has the lowest form that any start reached. Other isomers weren't searched for, and may lie lower. Thresholds of attachment aren't checked against measurements."], "members": [{"member": "e⁻ + MoO → Mo⁻ + O", "ωB97M-V": 4.55, "PBE0-D3(BJ)": 4.7, "r²SCAN-D4": 5.01, "B2GP-PLYP-D3(BJ)": 4.89, "CCSD(T)": 4.63}, {"member": "e⁻ + MoO(acac) → Mo(acac)⁻ + O", "note": "The methods disagree on the spin of Mo(acac)⁻: the septet is lower in ωB97M-V, by up to 0.02 eV. The relaxed Mo(acac)⁻ is taken as the quintet in every method. The quartet of MoO(acac) lies too close to its doublet to be sure of its spin. Its own record has more doubts.", "ωB97M-V": 6.43, "PBE0-D3(BJ)": 6.12, "r²SCAN-D4": 6.35, "B2GP-PLYP-D3(BJ)": 6.77}, {"member": "e⁻ + MoO(acac)2 → Mo(acac)2⁻ (rearranged) + O", "note": "Mo(acac)2⁻ has 1 new Mo–C contact at a bonding distance (2.08 Å). So this value isn't comparable with an intact ion's. The methods disagree on the spin of Mo(acac)2⁻: the doublet is lower in PBE0-D3(BJ) and r²SCAN-D4, by up to 0.15 eV. The relaxed Mo(acac)2⁻ is taken as the quartet in every method.", "ωB97M-V": 5.55, "PBE0-D3(BJ)": 5.13, "r²SCAN-D4": 5.21, "B2GP-PLYP-D3(BJ)": 5.65}], "agreement": {"margin": 0.05, "all methods": {"on_each_member's_sign": {"agree": 3, "disagree": 0}, "on_each_pair's_order": {"agree": 3, "disagree": 0}}, "PBE0-D3(BJ) against ωB97M-V": {"on_each_member's_sign": {"agree": 3, "disagree": 0}, "on_each_pair's_order": {"agree": 3, "disagree": 0}, "mean_difference": -0.193, "mean_absolute_difference_as_percent_of_the_mean_size": 5.3, "mean_absolute_difference_in_changes_between_members_as_percent_of_their_mean_size": 30.3}, "r²SCAN-D4 against ωB97M-V": {"on_each_member's_sign": {"agree": 3, "disagree": 0}, "on_each_pair's_order": {"agree": 3, "disagree": 0}, "mean_difference": 0.0133, "mean_absolute_difference_as_percent_of_the_mean_size": 5.3, "mean_absolute_difference_in_changes_between_members_as_percent_of_their_mean_size": 42.6}, "B2GP-PLYP-D3(BJ) against ωB97M-V": {"on_each_member's_sign": {"agree": 3, "disagree": 0}, "on_each_pair's_order": {"agree": 3, "disagree": 0}, "mean_difference": 0.26, "mean_absolute_difference_as_percent_of_the_mean_size": 4.7, "mean_absolute_difference_in_changes_between_members_as_percent_of_their_mean_size": 12.8}}}]}